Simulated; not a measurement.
{"formula": "CuAu3Zn4", "space_group": "R-3m", "property": "Mössbauer parameters", "of": {"nucleus": "197Au"}, "method": {"name": "r²SCAN", "program": "dft", "known_error": "Those of linear gold(I) were 11 to 38% too small, and those of square-planar gold(III) up to 1.9 mm/s off, most of all where the measured one is near zero."}, "notes": ["Spin–orbit coupling is left out, which can move the gradients at and beside Au. In our tests it moved some heavy elements' by next to nothing, and Bi's in Bi₂Se₃ by over half.", "The line was fitted to shifts from −1.47 to +2.45 mm/s, so one outside that range may be further off."], "caution": "Some of these results are doubtful; see the notes after them.", "structure": {"cell": {"a": 4.373, "c": 21.603}, "sites": [["Cu", "3a", 0, 0, 0], ["Au", "3b", 0, 0, 0.5], ["Au", "6c", 0, 0, 0.2539], ["Zn", "6c", 0, 0, 0.1227], ["Zn", "6c", 0, 0, 0.374]], "relaxed_in": "r²SCAN", "starting_structure": "a calculated one from the Alexandria database"}, "values": {"sites": {"Au1": {"isomer_shift_mm_per_s": null, "quadrupole_splitting_mm_per_s": 0.06, "Vzz_1e21_V_per_m2": 0.53, "asymmetry": 0, "Vzz_axis": "along c (towards a neighbouring Zn)"}, "Au2": {"isomer_shift_mm_per_s": null, "quadrupole_splitting_mm_per_s": 0.1, "Vzz_1e21_V_per_m2": 0.97, "asymmetry": 0, "Vzz_axis": "along c (towards a neighbouring Zn)"}}}, "ground_state": {"method": "r²SCAN", "program": "dft", "energy_above_hull_meV_per_atom": 20, "magnetic_order": "none"}, "notes_on_the_results": {"notes": ["The parameters are for atoms at rest. Velocities are for the γ ray of 77.3 keV. The splitting has the sign of eQVzz, for the ground level's tabulated quadrupole moment Q of +547 mb (Stone, IAEA, INDC(NDS)-0833, 2021). A site's number counts its element's sites in the structure's order.", "At Au1 the isomer shift comes out as +1.95 mm/s.", "At Au1, a coarser mesh of k-points changes the quadrupole splitting by 0.01 mm/s.", "At Au2 the isomer shift comes out as +2.50 mm/s.", "At Au2, a coarser mesh of k-points changes the quadrupole splitting by 0.02 mm/s.", "By Löwdin's projections in the DFT code, Au1's d orbitals hold 9.79 electrons, and dxy + dx²−y² − (dxz + dyz)/2 − dz² is 0.00, with z along the axis of Vzz; Au2's d orbitals hold 9.78 electrons, and dxy + dx²−y² − (dxz + dyz)/2 − dz² is 0.00, with z along the axis of Vzz. These counts move charge from anions to cations, so they compare only between sites with like neighbours, and to about 0.03 electron. A positive imbalance makes Vzz more positive, but uneven p orbitals, which aren't counted, often outweigh it.", "The isomer shift is against a source in Pt, from the density at the nucleus by a straight line that is fitted to the measured shifts of 12 sites. It misses those by nearly a fifth of their range, so the shift isn't given as a value."]}, "run_times": {"this_property": ["r²SCAN single point with electric field gradients (8 atoms, 4,000 k-points): 95 s on 4 vCPUs (Intel Xeon).", "r²SCAN single point with electric field gradients on a coarser k-mesh as a check (8 atoms, 1,728 k-points): 34 s on 4 vCPUs (Intel Xeon).", "r²SCAN single point (8 atoms, 864 k-points): 30 s on 4 vCPUs (AMD EPYC).", "Together these used 11 vCPU-minutes."]}}